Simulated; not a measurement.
{"formula": "Sc2CoGa", "space_group": "Fm-3m", "property": "magnetic moments under pressure", "method": {"name": "r²SCAN, from cells of slightly less and more volume with the shape and atoms relaxed, at 0 K", "program": "dft", "known_error": "In our tests of r²SCAN on three strongly magnetic metals, the net moment's fall with pressure was within 12% of the measured one in two of them, but three times too small in YFe₂, and in 29 crystals whose d ln m/d ln V was 1 or more, another meta-GGA found no magnetic order in half, and typically differed by a factor of two in the rest."}, "notes": ["The remaining notes are on the crystal's structure and ground state.", "r²SCAN puts the magnetic metals Cr, Fe and Co too low in energy beside many of their compounds, so one that has been made can seem unstable, most of all where that element is among its competing phases.", "r²SCAN can give a metal moments that are too large, or that the real one lacks, and can choose the wrong order."], "structure": {"cell": {"a": 6.533}, "sites": [["Sc", "8c", 0.25, 0.25, 0.25], ["Co", "4a", 0, 0, 0], ["Ga", "4b", 0.5, 0.5, 0.5]], "relaxed_in": "r²SCAN", "starting_structure": "a calculated one from the Alexandria database"}, "values": {"log_moment_slope_with_log_volume": 0.76, "hydrostatic_bulk_modulus_GPa": 92.5}, "ground_state": {"method": "r²SCAN", "program": "dft", "energy_above_hull_meV_per_atom": 20, "magnetic_order": "antiferromagnetic"}, "notes_on_the_results": {"notes": ["With 2% less and more volume (steps of 0.02 in ln V), and the shape and atoms relaxed, in the same magnetic order, the pressure changes by +1.92 and −1.78 GPa, which is a bulk modulus of 92.5 GPa.", "The integral of the spin density's size, which is 0.55 μB per atom, changes by −1.55% when squeezed and by +1.48% when stretched, so d ln m/d ln V is 0.76.", "The remaining notes are on the crystal's structure and ground state.", "The crystal lies 20 meV per atom above another structure of this formula, one from Alexandria in space group P4/mmm."]}, "run_times": {"this_property": ["r²SCAN relaxation in a fixed cell, 5 runs (8 atoms, 784 k-points, spin-polarised): from 11 s (3 steps) to 23 s (1 step) on 16 vCPUs, summing to 73 s."]}}